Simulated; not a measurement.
{"conductor": "Mo (bcc)", "boundary": "Σ13 (431)[-111] symmetric tilt boundary", "disorientation_deg": 27.8, "guest": "P", "series": ["The resistance that guests add to the Σ13 (431)[-111] symmetric tilt boundary of Mo (bcc)", "The resistance that P adds to conductors' grain boundaries"], "method": "Landauer transmission at zero bias between two semi-infinite perfect crystals, from plane-wave PAW DFT in our DFT code, in r²SCAN, PBEsol and LAK (the meta-GGA of Lebeda, Aschebrock and Kümmel), all on one structure. The junction's potential comes from a slab of 78 atoms, with about 15 Å or more of each crystal, k-points that span 38 Å or more, a Gaussian smearing of 0.1 eV and no search for lower electronic states. Each crystal's potential comes from a bulk run of its own. The plane waves fade out smoothly around 450 eV in r²SCAN, 300 eV in PBEsol and 570 eV in LAK. The conductance per area, G, is averaged over the electrons' energies at 300 K, with the atoms at rest, and is summed over 1,063 inequivalent k-points in r²SCAN, which the program refined. With G₁ and G₂ the perfect crystals' ballistic conductances, the specific resistance is 1/G − (1/G₁ + 1/G₂)/2, a formula that takes the arriving electrons' directions to be randomised. 1 fΩ m² is 10⁻¹⁵ Ω m². Those sizes and methods are of the cell with 3.95 guests per nm². The clean boundary has the same cutoffs, in its own repeat.", "structure_found_by": "The clean boundary is flat, ordered and at 0 K. 2,399 trials on interatomic potentials, ranked by the learned potential PET-MAD, proposed its forms. r²SCAN relaxed the best in a periodic bicrystal, whose boundaries are about 13 Å apart, and this is the lowest that ended soundly, or the simplest that ties with it. It was then set between two perfect crystals at r²SCAN's lattice, which were held at the offset of that bicrystal's grains, and r²SCAN relaxed the 19 Å between them again, in a slab with about 7 Å or more of each. At 0.99 guests per nm², a learned potential proposed the guest's sites, r²SCAN relaxed 7 of them, and the lowest sound one was taken. Each denser cell starts from that site in a smaller repeat, with no new search, so it needn't be the lowest form at its coverage, and whether it would form wasn't calculated. Every cell was relaxed as a bicrystal with guests at one of its two boundaries, whose grains could part and slide, and then between perfect crystals as the clean one was. The guests are an ordered array, and not a random one. The dilute guest had no moment over 0.1 μB, so no cell has spin.", "tests": "On 15 ordered grain boundaries in 11 conductors, 25 Å of each crystal in the slab changed the resistance by at most 0.5%. Relaxing a region about 10 Å thicker around each of those boundaries changed its resistance by at most 2%. As a second code, SIESTA with TBtrans repeated 200 of our smaller ordered boundaries in PBEsol, on the same structures and by the same formula. Of those, 95 had a guest, and 183 were drawn at random. It gave no result on 2 more. Our DFT code's whole resistance differed from SIESTA's by a median 1.3%, and by at most 20%. In seven null tests, in which the guest was the host's own atom in a shaken supercell, the resistance came within 1.5% of the clean boundary's, and our margin for a real change is twice that. Without the refined run, what the guests add in the main method moved by a median 0.2% of the clean boundary's resistance, and by at most 3%, in 51 cells of 19 cases. A null test at copper's coherent twin was then 3.6% off, so without that run the margin is 7% at a boundary that reflects under a tenth.", "lab_check": "We found no usable measurement of what a known amount of an impurity adds to a boundary's resistance. On elemental metals' clean boundaries this method missed its lab check, as in earlier studies, since real polycrystals resisted up to several times as much.", "the_dilute_site": {"about": "In r²SCAN, PBEsol and RPBE, on r²SCAN's structures, scaled to each method's lattice, at a fixed length and at 0 K. A negative energy favours the boundary over the guest's lowest site in the bulk. In 20 tests, twice the area moved such an energy by about 0.04 eV on average (3 to 6% of the mean size), and by 0.2 eV at most. The lab check above isn't of these energies.", "sort": "in place of Mo", "distance_from_the_boundary's_plane_A": 0.71, "segregation_energy_eV": {"r²SCAN": -1.5, "PBEsol": -1.38, "RPBE": -1.38}}, "by_coverage": [{"guests_per_nm2": 0.99, "guests'_spacing_along_their_rows_and_between_those_A": [10.3, 9.8], "doubts": ["Some of these results are doubtful; see the notes after them."], "results": {"r²SCAN": {"specific_resistance_fOhm_m2": 0.892, "conductance_per_fOhm_m2": 0.5765, "perfect_crystal's_ballistic_conductance_per_fOhm_m2": 1.19, "percent_of_channels_reflected": 51.4, "program's_estimate_of_the_k_sum's_error_in_the_conductance_percent": 0.8}, "PBEsol": {"specific_resistance_fOhm_m2": 0.85, "conductance_per_fOhm_m2": 0.6008, "perfect_crystal's_ballistic_conductance_per_fOhm_m2": 1.23, "percent_of_channels_reflected": 51.1, "program's_estimate_of_the_k_sum's_error_in_the_conductance_percent": 0.8}, "LAK": {"specific_resistance_fOhm_m2": 0.948, "conductance_per_fOhm_m2": 0.5481, "perfect_crystal's_ballistic_conductance_per_fOhm_m2": 1.14, "percent_of_channels_reflected": 51.9, "program's_estimate_of_the_k_sum's_error_in_the_conductance_percent": 0.8}}, "clean_boundary's_specific_resistance_fOhm_m2": {"r²SCAN": 0.811, "PBEsol": 0.77, "LAK": 0.863}, "added_resistance_fOhm_m2": {"r²SCAN": 0.081, "PBEsol": 0.08, "LAK": 0.085}, "added_as_percent_of_the_clean": {"r²SCAN": 10, "PBEsol": 10, "LAK": 10}, "agreement": "All 3 methods with a value have it raise the resistance, by 10%.", "in_r²SCAN": {"guest's_neighbours_within_1.25_times_its_shortest_bonds_A": {"Mo": [2.4, 2.42, 2.56, 2.59, 2.7, 2.72, 2.85, 2.93, 2.96]}, "widening_over_the_clean_boundary_A": -0.06, "grains'_slide_from_the_start_A": 0.06, "largest_change_in_a_distance_under_3.5_A_from_the_start_A": 0.04, "guest's_Bader_charge_e": -1.14}, "notes_on_the_results": {"doubts": ["In r²SCAN and PBEsol and LAK this cell or the clean one lacks the second, refined self-consistent run, so their difference is less sure.", "In the transmission's longer slab r²SCAN leaves a force of 0.12 eV/Å on a relaxed atom."]}}, {"guests_per_nm2": 3.95, "guests'_spacing_along_their_rows_and_between_those_A": [2.7, 9.3], "doubts": ["Some of these results are doubtful; see the notes after them."], "results": {"r²SCAN": {"specific_resistance_fOhm_m2": 0.961, "conductance_per_fOhm_m2": 0.5534, "perfect_crystal's_ballistic_conductance_per_fOhm_m2": 1.18, "percent_of_channels_reflected": 53.2, "program's_estimate_of_the_k_sum's_error_in_the_conductance_percent": 0.7}, "PBEsol": {"specific_resistance_fOhm_m2": 0.92, "conductance_per_fOhm_m2": 0.5761, "perfect_crystal's_ballistic_conductance_per_fOhm_m2": 1.23, "percent_of_channels_reflected": 53.0, "program's_estimate_of_the_k_sum's_error_in_the_conductance_percent": 0.7}, "LAK": {"specific_resistance_fOhm_m2": 1.02, "conductance_per_fOhm_m2": 0.5265, "perfect_crystal's_ballistic_conductance_per_fOhm_m2": 1.14, "percent_of_channels_reflected": 53.7, "program's_estimate_of_the_k_sum's_error_in_the_conductance_percent": 0.7}}, "clean_boundary's_specific_resistance_fOhm_m2": {"r²SCAN": 0.811, "PBEsol": 0.77, "LAK": 0.863}, "added_resistance_fOhm_m2": {"r²SCAN": 0.151, "PBEsol": 0.149, "LAK": 0.158}, "added_as_percent_of_the_clean": {"r²SCAN": 19, "PBEsol": 19, "LAK": 18}, "agreement": "All 3 methods with a value have it raise the resistance, by 18% to 19%.", "in_r²SCAN": {"guest's_neighbours_within_1.25_times_its_shortest_bonds_A": {"Mo": [2.45, 2.45, 2.47, 2.49, 2.55, 2.62], "P": [2.73, 2.73]}, "widening_over_the_clean_boundary_A": -0.21, "grains'_slide_from_the_start_A": 0.47, "largest_change_in_a_distance_under_3.5_A_from_the_start_A": 1.0, "guest's_Bader_charge_e": -0.93}, "notes_on_the_results": {"doubts": ["From its start at the searched site the grains slid by 0.5 Å, and neighbours' distances changed by up to 1.0 Å. So the boundary has changed its form, and the added resistance includes that.", "In r²SCAN and PBEsol and LAK this cell or the clean one lacks the second, refined self-consistent run, so their difference is less sure.", "In the transmission's longer slab r²SCAN leaves a force of 0.13 eV/Å on a relaxed atom."]}}], "the_boundary": {"about": "In r²SCAN, for the clean boundary in the periodic bicrystal. A bond joins atoms within 3.8 Å. An atom is disturbed if its neighbours lie, as a root mean square, over a tenth of the shortest bond from their places in either grain.", "lattice_constants_A": [3.151, 3.151, 3.151], "energy_J_m2": 1.931, "excess_volume_A3_per_A2": 0.25, "repeat's_area_A2": 25.3, "the_boundary's_plane_is": "a glide plane", "disturbed_atoms_per_nm2": 31.6, "net_bonds_missing_per_nm2": 7.9, "shortest_distances_A": {"bicrystal": {"Mo–Mo": 2.49}, "bulk": {"Mo–Mo": 2.73}}}, "structure_at_3.95_guests_per_nm2": {"guest's_place_among_the_atoms_between_counted_from_0": 14, "repeat_in_the_plane_A": [[2.7287, 0.0, 0.0], [0.9096, 9.2756, 0.0]], "lower_crystal": {"fills_the_heights_below_A": 3.216, "vectors_A": [[2.7287, 0.0, 0.0], [0.9096, 9.2756, 0.0], [-0.9096, 2.4973, 0.6179]], "atoms_A": [["Mo", 1.554, 8.208, 6.614]]}, "atoms_between_A": [["Mo", 1.561, 4.995, 3.525], ["Mo", 3.367, 7.49, 4.142], ["Mo", 1.548, 0.708, 4.755], ["Mo", 0.639, 3.204, 5.382], ["Mo", 2.46, 5.703, 5.997], ["Mo", 1.549, 8.208, 6.622], ["Mo", 2.47, 1.425, 7.226], ["Mo", 1.546, 3.931, 7.844], ["Mo", 0.644, 6.421, 8.461], ["Mo", 2.469, 8.927, 9.102], ["Mo", 0.65, 2.141, 9.653], ["Mo", 2.449, 4.656, 10.35], ["Mo", 1.535, 7.092, 10.867], ["Mo", 2.477, 0.422, 11.599], ["P", 2.936, 2.896, 11.988], ["Mo", 0.591, 5.243, 13.088], ["Mo", 2.434, 7.767, 13.141], ["Mo", 1.59, 2.591, 14.014], ["Mo", 2.471, 0.198, 14.776], ["Mo", 1.549, 6.853, 15.367], ["Mo", 2.448, 4.396, 15.797], ["Mo", 0.638, 1.939, 16.547], ["Mo", 2.466, 8.698, 17.188], ["Mo", 0.653, 6.171, 17.771], ["Mo", 1.534, 3.699, 18.357], ["Mo", 2.457, 1.2, 19.018], ["Mo", 1.545, 7.966, 19.628], ["Mo", 2.46, 5.47, 20.242], ["Mo", 0.631, 2.986, 20.849], ["Mo", 1.561, 0.488, 21.478]], "upper_crystal": {"fills_the_heights_above_A": 21.783, "vectors_A": [[-2.7287, 0.0, 0.0], [-0.9096, -9.2756, 0.0], [0.9096, -2.4973, 0.6179]], "atoms_A": [["Mo", 1.551, 3.699, 18.385]]}}, "run_times": ["r²SCAN relaxation between two leads, in our DFT code (52 atoms): 11 s on one H200.", "r²SCAN relaxation of a bicrystal and its third vector, in our DFT code (160 atoms): 19 s on one H100.", "r²SCAN relaxation of a bicrystal and its third vector, in our DFT code (160 atoms): 113 s on 32 vCPUs (Intel Xeon).", "r²SCAN relaxation between two leads, in our DFT code, 2 runs (52 to 208 atoms): 11 to 34 s each on one H100.", "r²SCAN transmission in our DFT code, 2 runs (78 to 312 atoms): 90 to 557 s each on one H100.", "PBEsol transmission in our DFT code, 2 runs (78 to 312 atoms): 73 to 468 s each on one H100.", "LAK transmission in our DFT code, 2 runs (78 to 312 atoms): 125 to 872 s each on one H100.", "r²SCAN transmission in our DFT code (78 atoms): 1,476 s on 32 vCPUs (AMD EPYC 9755).", "PBEsol transmission in our DFT code (78 atoms): 988 s on 32 vCPUs (AMD EPYC 9755).", "LAK transmission in our DFT code (78 atoms): 1,971 s on 32 vCPUs (AMD EPYC 9755).", "r²SCAN relaxation of a bicrystal and its third vector, in our DFT code, 2 runs (40 atoms): 51 to 72 s each on 16 vCPUs (AMD EPYC, Intel Xeon)."]}